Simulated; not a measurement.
{"formula": "Cr4PuSe8", "space_group": "R-3m", "property": "magnetic ground state among collinear orders", "method": {"name": "r²SCAN", "program": "dft", "known_error": "On compounds of Ce, Yb and the actinides in our tests, it told rightly whether a magnet has a net moment or is an antiferromagnet in 29 of 41, and gave moments to 30 of 43 that have no magnetic order."}, "notes": ["The moments are spins alone, and a site's is that within a sphere whose radius is about 0.4 of its atom's shortest bond.", "A label such as Cr1 counts that element's sites, in the structure's order.", "The values with spin–orbit coupling rest on a further run, with no atom moved and the spins started along c. All the others leave it out. A small change in an actinide's spin doesn't show that the coupling matters little.", "The polarisation is averaged over about 0.1 eV.", "A partly filled 5f shell has several states in r²SCAN, and a calculation can end in one that is up to 0.1 eV per atom above the lowest, with another gap and another ranking of the magnetic orders.", "The moments on plutonium are the spins alone, without the orbital moment, which opposes the spin and is usually as large or larger. The real moments on plutonium, and their order, may be quite different, or they may vanish. With five 5f electrons plutonium's real moment is about 1 μB at most, and with six it is zero, so a larger spin here doesn't mean a larger real moment.", "Without a U, r²SCAN can turn an insulating sulfide or selenide with moments into a metal, as r²SCAN did GaV₄S₈ in our tests, though most such metals had no gap in HSE06 either.", "r²SCAN can give a metal moments that are too large, or that the real one lacks, and can choose the wrong order."], "caution": "Some of these results are doubtful; see the notes after them.", "structure": {"cell": {"a": 7.375, "c": 19.138}, "sites": [["Cr", "3a", 0, 0, 0], ["Cr", "9e", 0.5, 0, 0], ["Pu", "3b", 0, 0, 0.5], ["Se", "6c", 0, 0, 0.2607], ["Se", "18h", 0.1633, 0.8367, 0.0726]], "relaxed_in": "r²SCAN", "starting_structure": "a calculated one from the Alexandria database"}, "values": {"magnetic_order": "ferromagnetic", "kind_of_order_is_decided_in_this_method": false, "net_moment_μB_per_formula_unit": 16.0, "magnetisation_T": 0.62, "site_moments_μB": {"Cr1": 2.89, "Cr2": 2.91, "Pu": 4.58, "Se1": -0.17, "Se2": -0.16}, "spin_polarisation_at_fermi_level_percent": 100, "whole_band_gap_of_the_insulating_spin_eV": 1.33, "with_spin_orbit": {"sizes_of_spin_moments_μB": {"Cr": 2.91, "Pu": 4.37, "Se": 0.15}, "net_spin_moment_μB_per_formula_unit": 15.9}, "without_it_on_the_same_k_points": {"sizes_of_spin_moments_μB": {"Cr": 2.91, "Pu": 4.58, "Se": 0.16}, "net_spin_moment_μB_per_formula_unit": 16.0}, "list_of_orders": [{"order": "parallel spins", "energy_meV_per_magnetic_atom": 0}, {"order": "spins opposed in 1/3 of the Cr1–Cr2 pairs at 3.69 Å, 1/6 of the Cr2–Pu pairs at 3.83 Å and half of the Cr1–Pu pairs at 5.32 Å", "energy_meV_per_magnetic_atom": 13.0}, {"order": "spins opposed in none of the Cr1–Cr2 pairs at 3.69 Å, half of the Cr2–Pu pairs at 3.83 Å and half of the Cr1–Pu pairs at 5.32 Å", "energy_meV_per_magnetic_atom": 23}, {"order": "Cr opposed to Pu (spins opposed in none of the Cr1–Cr2 pairs at 3.69 Å, all of the Cr2–Pu pairs at 3.83 Å and all of the Cr1–Pu pairs at 5.32 Å)", "energy_meV_per_magnetic_atom": 24}]}, "ground_state": {"method": "r²SCAN", "program": "dft", "energy_above_hull_meV_per_atom": 37}, "notes_on_the_results": {"notes": ["By their coarse meshes of k-points, the list's energies can be several meV off.", "The search of magnetic orders also led to another form, with space group R-3m and 23.48 Å³ per atom, which is 5 meV per atom lower, and which the energy above the hull doesn't count. That form is ferromagnetic, with moments of up to 4.76 μB within atomic spheres.", "The magnetic order is undecided, since the lowest states are too close to rank with confidence. One of them has opposed spins and no net moment, and the values are for another. The pairs that Se bridges at over 140° are Cr–Se–Pu at 5.32 Å (174°).", "This is the lowest state, but for one that is told of below, found from ten collinear starts. The list's distances and energies, per Cr or Pu atom, are from rougher runs with fewer k-points, on the structure relaxed from parallel spins. With the two compared states relaxed and with the full k-points, the best other state lies 1.8 meV per Cr or Pu atom higher. The list leaves out further states, from +37 up.", "The best other state, which lay at +13.0 meV per Cr or Pu atom in the rougher runs, has relaxed into a structure that differs from the ground state's by a strain of up to 2.4% and shifts of up to 0.08 Å. A start with parallel spins that is relaxed from there ends in another form, 5 meV per atom below the one whose results are given here. So the difference between the orders holds a change of structure, and isn't only a coupling of the spins.", "It is a half-metal, with its gap in the minority spin. r²SCAN puts the filled 5f levels of plutonium too high and the empty ones too low, which can close a gap, and then makes its magnetic order and spin polarisation unreliable."]}}